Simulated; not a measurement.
{"what": "One H atom of 25 eV hits bare Cu(111), along the normal, as an ion from a plasma would", "aimed_at": "point 1 of an evenly scattered sequence", "series": "Other records change one of the energy, the projectile, the angle, the aim and the surface.", "method": "Born–Oppenheimer dynamics on r²SCAN forces from plane-wave PAW DFT in VASP, at a cutoff of 400 eV, with the PAW files Cu and H_GW, the Γ point, Gaussian smearing of 0.2 eV and no dipole correction. Our script moved the atoms by velocity Verlet, with a varying time step. The slab was relaxed in r²SCAN, to forces of 0.03 eV/Å, and starts at rest, with no thermal or zero-point motion. The H arrives as a neutral atom with 25 eV far from the surface, and stands for an ion that has been neutralised on its way in. It starts 1.3 Å beyond a bond's length, without spin, which the metal would soon quench, and at the speed that gives the total energy of the spin-polarised atom far away. The atoms at the slab's back are on weak springs, with friction and a mass of at least 16 daltons, so that they take up the shock as a deep solid would. Atoms over 5.2 Å to the side of the first contact have a weaker friction, which takes up what would have spread sideways, unless the projectile has touched them or they're off their sites. Spin-polarised states are tried as atoms come loose, but only for H and for those with two or more unpaired electrons when free, and not always for fast ones, which can be taken out from 1 Å beyond a bond's length. If a trial's state is lower, and the atom or group that gains the moment is loose, that gets the difference back as motion, having been pulled back by too high a state. Otherwise the difference is lost. Whatever comes clear of the slab is taken out of the cell, and its energy is corrected for the rest of its way by calculating it and the slab apart. The run ends 60 fs after the last atom had 1 eV or was on its way out, or at a limit of time or steps. It goes on for up to 510 fs after the hardest collision while a halogen, or a projectile heavier than He, is driven in and most of the energy is potential, since it may then rebound. If a bond has changed, an atom other than H is over 2 Å from its place, or the slab has gained or lost an atom, it's then relaxed with its back held, which is a sudden quench.", "surface": "The slab was cut from the bulk crystal, with 5 atomic layers. The lowest 2 are held at the bulk's places. For this impact it was repeated sideways, to 2.58 times the area. The cell is Cu₁₅₅, over 170 Å², and 8.2 Å thick. Here only 31 atoms count as its back, and the rest are free.", "known_errors": "This is one trajectory, and no yield or mean. The first collision changes smoothly with the aim and the energy, but what leaves and what damage stays can change wholly with a shift of a few tenths of an Å, as a real surface's vibrations would bring. The surface is undamaged, where one under a plasma is soon disordered. The electrons stay in their ground state, so an ion's neutralisation energy and any heating of the electrons are left out. Along the part of its path that lies no more than 1 Å outside the slab, Lindhard and Scharff's formula puts the projectile's loss to them at 6.4 eV (26% of its energy), which is only a rough guide for so slow an atom. For H on a metal the loss to the electrons may well be larger than the loss to the atoms that is calculated here: in simulations with electronic friction, H of 2.76 eV on W(110) gave the atoms only 3 to 16% of its mean loss (Martin-Barrios et al., Phys. Chem. Chem. Phys. 24, 20813 (2022)). The usual cells' sizes and frictions were tested with the learned potential NEP89 and a ZBL repulsion, on 780 impacts of Ar at 25 to 75 eV on 13 surfaces, against cells of about 800 to 1,500 atoms, which for the amorphous ones were wider but no deeper. The projectile's fate was the same in 97%, and the energy that it kept differed by a mean 0.4% of the impact's. Where either cell lost an atom off its top, both lost as many in about 70%. The counts of broken bonds differed by 28% of their mean. This sort of impact hasn't been checked against measurements.", "doubts": ["Some of these results are doubtful; see the notes after them."], "depths": "Depths count down from the host's top, which is the highest atom of its own elements in the slab at rest, outside any loose molecule, and are negative above that. Bonds are judged by distance.", "first_atoms_near_the_line_of_flight_in_r²SCAN": [{"atom": "Cu", "depth_Å": 0.0, "off_the_line_by_Å": 0.71, "bonded_to": "9 Cu", "its_shortest_bond_Å": 2.51, "Bader_charge_e": -0.03}, {"atom": "Cu", "depth_Å": 0.0, "off_the_line_by_Å": 1.9, "bonded_to": "9 Cu", "its_shortest_bond_Å": 2.51, "Bader_charge_e": -0.03}, {"atom": "Cu", "depth_Å": 0.0, "off_the_line_by_Å": 1.96, "bonded_to": "9 Cu", "its_shortest_bond_Å": 2.51, "Bader_charge_e": -0.03}, {"atom": "Cu", "depth_Å": 2.08, "off_the_line_by_Å": 0.74, "bonded_to": "12 Cu", "its_shortest_bond_Å": 2.51, "Bader_charge_e": 0.03}], "outcome_in_r²SCAN": "The H goes right through the slab, and keeps 22.83 eV (91.3% of its energy). Nothing else leaves within 91 fs. No bond is left broken or new.", "the_trajectory_in_r²SCAN": {"fs": 91, "steps": 220, "its_closest_approaches_Å": {"Cu": 0.82}, "what_came_clear": [{"what": "H", "through": "the back", "clear_after_fs": 27, "kinetic_energy_far_away_eV": 22.83, "degrees_from_the_normal": 4, "turned_by_degrees": 4, "cost_of_the_rest_of_its_way_when_taken_out_eV": 0.37}], "greatest_kinetic_energy_of_one_of_the_slab's_atoms_eV": {"Cu": {"in_the_trajectory": 0.41, "from_a_head-on_collision_of_two_free_atoms": 1.54}}, "where_the_energy_is_at_the_end_eV": {"the_motion_of_all_that_left": 22.83, "the_motion_of_all_that_stayed": 0.5, "potential_energy": 0.45, "taken_up_by_friction": 0.69, "lost_by_the_total's_error": 0.53}, "some_steps": {"columns": ["fs", "the projectile's depth, Å", "its kinetic energy, eV", "its nearest atom, Å", "the slab's kinetic energy, eV", "the potential energy, eV"], "rows": [[0.1, -2.76, 25.09, "Cu 2.85", 0.0, -0.1], [1.0, -2.13, 26.05, "Cu 2.25", 0.0, -1.08], [1.9, -1.5, 27.1, "Cu 1.66", 0.0, -2.16], [2.8, -0.87, 25.29, "Cu 1.13", 0.0, -0.38], [3.8, -0.27, 18.4, "Cu 0.88", 0.1, 6.46], [4.8, 0.2, 25.46, "Cu 1.29", 0.24, -0.84], [5.7, 0.63, 25.51, "Cu 1.40", 0.26, -0.9], [6.6, 1.06, 25.07, "Cu 1.27", 0.26, -0.48], [12.0, 3.39, 25.34, "Cu 1.37", 0.29, -0.85], [16.8, 5.8, 18.55, "Cu 0.91", 0.54, 5.61], [21.7, 8.14, 18.97, "Cu 0.93", 0.98, 4.63], [23.5, 8.72, 13.45, "Cu 0.82", 1.12, 10.07], [26.6, 10.69, 23.47, "Cu 2.48", 1.23, -0.41], [67.2, null, null, null, 0.26, 0.8]]}}, "the_hardest_collision": {"about": "The step with the greatest force on the projectile, before anything had left. Its potential energy counts from the slab at rest and the projectile far away, and is a single point in each method on r²SCAN's structures. ", "fs": 23.5, "depth_Å": 8.72, "nearest_atom": "Cu", "distance_Å": 0.82, "r²SCAN_force_eV_per_Å": 68.5, "the_projectile's_kinetic_energy_eV": 13.45, "potential_energy_eV": {"r²SCAN": 10.06, "r²SCAN+rVV10": 10.03, "PBEsol": 9.95, "RPBE": 10.53}, "the_methods'_spread": "0.58 eV, which is 2% of the impact's energy", "potential_energy_in_tests_eV": {"r²SCAN with more k-points": 9.92}}, "starting_structure": {"about": "36 atoms at and beneath the first contact, relaxed in r²SCAN. All places are in Cartesian Å, with x and y from the aim, and z from the host's top. The line of flight crosses x = y = 0 at z = 2.00.", "cell": [[13.081, 5.035, 0.0], [-10.901, 8.811, 0.0], [0.0, 0.0, 22.2]], "atoms": ["Cu -0.71 -0.04 0.00", "Cu 1.46 1.22 0.00", "Cu 1.47 -1.31 0.00", "Cu -0.72 2.47 0.00", "Cu -0.72 -2.56 0.00", "Cu -2.90 1.22 0.00", "Cu -2.89 -1.30 0.00", "Cu 3.65 -0.04 0.00", "Cu 1.47 3.74 0.00", "Cu 1.47 -3.82 0.00", "Cu 3.65 2.48 0.00", "Cu 3.65 -2.56 0.00", "Cu -2.90 3.74 0.00", "Cu -2.89 -3.82 0.00", "Cu 0.74 -0.04 -2.08", "Cu -1.44 1.22 -2.08", "Cu -1.44 -1.30 -2.08", "Cu 0.74 2.48 -2.08", "Cu 0.74 -2.56 -2.08", "Cu 2.92 1.22 -2.08", "Cu 2.92 -1.30 -2.08", "Cu -3.61 -0.04 -2.08", "Cu -1.44 3.74 -2.08", "Cu -1.44 -3.82 -2.08", "Cu -3.62 2.47 -2.08", "Cu -3.63 -2.56 -2.08", "Cu 2.92 3.74 -2.08", "Cu 2.92 -3.82 -2.08", "Cu 0.01 1.22 -4.16", "Cu 0.01 -1.30 -4.15", "Cu -2.17 -0.04 -4.16", "Cu 2.20 -0.04 -4.16", "Cu -2.16 2.48 -4.16", "Cu 2.19 2.48 -4.15", "Cu -2.16 -2.55 -4.16", "Cu 2.19 -2.56 -4.16"]}, "notes_on_the_results": {"doubts": ["The total energy fell by up to 0.53 eV (2% of the impact's energy).", "The total energy's final error, of 0.53 eV (2% of the impact's energy), is over a tenth of the little that the projectile lost."]}, "run_times": ["r²SCAN relaxation in VASP (155 atoms): 2,697 s on 32 vCPUs (Intel Xeon).", "single points of a free atom or molecule in VASP, in several spin states (r²SCAN) (1 atoms): 30 s on 16 vCPUs (AMD EPYC).", "a leg of a r²SCAN trajectory in VASP, 3 runs (156 atoms): 4,953 to 12,149 s each on 32 vCPUs (AMD EPYC, Intel Xeon).", "single points in VASP (r²SCAN, r²SCAN+rVV10, PBEsol, RPBE), 2 runs (155 to 156 atoms): 1,190 to 1,386 s each on 32 vCPUs (AMD EPYC).", "single points of a free atom or molecule in VASP, in several spin states (r²SCAN, r²SCAN+rVV10, PBEsol, RPBE) (1 atoms): 65 s on 16 vCPUs (AMD EPYC).", "r²SCAN single point in VASP, with Bader's charges by critic2 (155 atoms): 992 s on 32 vCPUs (Intel Xeon).", "single point in VASP (r²SCAN), 2 runs (155 to 156 atoms): 1,352 to 2,319 s each on 32 vCPUs (AMD EPYC)."]}